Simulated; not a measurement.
{"formula": "CaFe5Si3", "space_group": "Cmcm", "property": "orbital make-up of the electronic states", "method": {"name": "r²SCAN, with Löwdin's projections of the states", "program": "our DFT code", "known_error": "In our tests on 61 crystals, our DFT code and VASP agreed within 0.05 eV on a centre and 1 point on a share nine times in ten, but another choice of orbitals often changes a share by 10 to 60% of itself, and typically moves a centre by 0.1 eV, or by 0.3 for an early metal's d and 0.7 for a metal's p."}, "notes": ["Our DFT code projects the states on free atoms' orbitals, made orthogonal by Löwdin's method, and our own script averages over energy, so counts and shares are approximate.", "A shell's centre is the mean energy of the middle 80% of its filled states, over all its element's atoms, and its marks are the means around their 10% and 90% points. Its count includes its share of the bonds, so a formally empty shell has one too.", "Energies are from the Fermi level, and states are counted down to −12 eV, or −17 for Si 3p. A shell may have gaps between its marks, so its centre is a mean and needn't be a level. Weight in a distant band can pull a mark far out, and the centre too.", "Densities of states are of both spins, and are converged to about 5%, except beside narrow peaks and in dips. Those at the Fermi level are averaged over about 0.1 eV, so beside a steep edge they take in its tail.", "The rest of the states lies in shells that aren't named, such as most elements' outer s, or in no orbital, as between the atoms. Most metals' empty p shells aren't projected on, so their neighbours' counts and shares take in part of that weight.", "The empty d shell of Ca is projected on for the shares, and not for the counts.", "The d shell of Ca is wide enough to take in part of the neighbours' states, so its weight at the Fermi level can be too high.", "The remaining notes are on the crystal's structure and ground state.", "r²SCAN puts the magnetic metals Cr, Fe and Co too low in energy beside many of their compounds, so one that has been made can seem unstable, most of all where that element is among its competing phases.", "r²SCAN can give a metal moments that are too large, or that the real one lacks, and can choose the wrong order."], "values": {"filled_shells": {"Fe 3d": {"electrons_per_atom": 6.8, "centre_eV": -2.8, "lower_mark_eV": -4.8, "upper_mark_eV": -0.9}, "Si 3p": {"electrons_per_atom": 3.3, "centre_eV": -3.64, "lower_mark_eV": -5.9, "upper_mark_eV": -1.1}}, "states_at_the_fermi_level_per_eV_per_atom": 0.49, "mean_states_per_eV_per_atom_in_ranges_from_the_fermi_level": {"−1.5 to 0 eV": 0.68, "−0.3 to 0 eV": 0.42, "0 to 0.3 eV": 0.6, "0 to 1.5 eV": 0.82}, "shares_at_the_fermi_level_percent": {"Fe 3d": 67, "Si 3p": 19, "Ca 3d": 5, "the rest": 9}, "states_at_the_fermi_level_per_eV_per_atom_of_its_element": {"Ca 3d": 0.24, "Fe 3d": 0.59, "Si 3p": 0.28}}, "structure": {"cell": {"a": 3.649, "b": 12.273, "c": 11.697}, "sites": [["Ca", "4c", 0, 0.1608, 0.25], ["Fe", "4a", 0, 0, 0], ["Fe", "8f", 0, 0.1918, 0.5578], ["Fe", "8f", 0, 0.4427, 0.141], ["Si", "4c", 0, 0.8736, 0.25], ["Si", "8f", 0, 0.3796, 0.5529]], "relaxed_in": "r²SCAN", "starting_structure": "a calculated one from the Alexandria database"}, "ground_state": {"method": "r²SCAN", "program": "our DFT code", "energy_above_hull_meV_per_atom": 68, "magnetic_order": "ferromagnetic"}, "notes_on_the_results": {"notes": ["Within 1.5 eV of the Fermi level the density of states, per eV and atom and averaged over about 0.1 eV, is highest (1.25) at +1.10 eV. Within 1.5 eV of the Fermi level it is lowest (0.39) at −0.25 eV."]}, "run_times": {"this_property": ["Our DFT code, r²SCAN single point with density of states, 2 runs (18 atoms, 300 k-points, 2,166-point k-mesh for the density of states, spin-polarised): 2.0 to 6.8 min each on 16 vCPUs.", "Of these, the runs added for the analysis of the shells (methods run: r²SCAN) used 1.8 vCPU-hours.", "Of these, the runs added for the analysis of the Fermi level (methods run: r²SCAN) used 32 vCPU-minutes.", "A calculation may also rest on runs that weren't added for it."]}}